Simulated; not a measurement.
{"material": "Nb on diamond(111)", "family": "contacts to diamond", "design": {"semiconductor": "diamond", "face": "(111)", "contact": "Nb", "termination": null}, "name": "Nb on diamond(111)", "semiconductor": "diamond", "semiconductor_face": "(111)", "contact": "Nb", "contact_structure": "bcc", "contact_space_group": "Im-3m", "spin": "none, so any magnetic order is left out", "terminating_element": null, "segregated_element": null, "method": "Periodic cells of alternating semiconductor and contact, each with two interfaces and its own orientation of the contact, which takes the strain. The learned potential PET-MAD chose each cell's endings and arrangement. Our DFT code then relaxed all but the semiconductor's middle in r²SCAN (PAW, 480 eV). A barrier joins r²SCAN's Fermi level to the bulk's HSE06 band edges through the electrostatic potential in that middle, with spin–orbit coupling in the valence edge. It and the interface energy are means of the cell's two interfaces. The interface energy is against the bulk semiconductor and the strained contact, whose strain energy is the learned potential's, at the chemical potentials given, which are in the middle of any range that is left free, and against the pure element for any added atoms. That with no reservoir has each cell at the potentials that favour it least, of those that the two crystals allow. A relaxation has settled once its forces are under 0.12 eV/Å and the next step promises under 0.03 eV, or once they are under 0.35 eV/Å and two steps have gained under 0.03 eV.", "check_against_measurements": {"summary": "This method failed its comparison with measurements on such contacts. Against published hole barriers of 38 contacts on bare or terminated diamond, it was 0.62 eV off (root mean square), and 0.31 eV too high on average. The difference between two contacts or terminations was 0.66 eV off, which ties with the 0.67 eV of predicting none. Compounds and interface energies are unchecked. That comparison came before terminated faces were made to keep their order, and a rerun of most of those cases was no better. The calculated gap is 5.30 eV, against a measured 5.47 (as quoted by Baumann and Nemanich, Journal of Applied Physics 83, 2072, 1998). So these values are this method's, and aren't known to be a real contact's.", "properties": {}}, "notes": ["every interface is clean and at 0 K; the search lets the outer 3 to 4 Å of each crystal mix, which for a reactive metal can take up most or all of the contact, as that may be only 11 Å thick", "the search is short and can miss the lowest arrangement, and the barriers have no image lowering or band bending", "the k-mesh is shifted to leave out the zone's centre, so states at a band's very edge aren't sampled; a negative barrier means that the Fermi level lies in the band, and its size is rough", "VASP supplied the band edges' small steps from the k-mesh to the true extrema, and the spin–orbit shift"], "electron_barrier_eV": 4.15, "hole_barrier_eV": 1.14, "hse06_band_gap_eV": 5.3, "interface_energy_J_per_m2": 2.0, "interface_energy_with_no_reservoir_J_per_m2": 2.0, "values_are": "means over the cells", "cells_without_a_result": 0, "barrier_standard_error_eV": 0.08, "barrier_standard_error_is": "from the 0.14 eV by which such a contact's cells usually scatter", "chemical_potentials_against_the_elements_eV": {"C": 0.0, "Nb": 0.0}, "cells": [{"contact_face": "(110)", "contact_strains_percent": [6.4, 0.4], "area_angstrom2": 49.4, "formula": "C183Nb36", "electron_barrier_eV": 4.14, "hole_barrier_eV": 1.16, "interface_energy_J_per_m2": 1.91, "k_mesh": [4, 4, 1], "largest_force_eV_per_angstrom": 0.196, "relaxation_settled": true, "thickest_mixed_layer_angstrom": 1.3, "contact_atoms": 36, "contact_atoms_over_3.6_angstrom_from_the_semiconductors": 16, "structure_from_the_learned_potential": {"lattice_angstrom": [[-1.259, 6.541, 0.0], [-7.553, 0.0, 0.0], [-2.029, 2.613, 34.599]], "species": ["Nb", "Nb", "Nb", "Nb", "Nb", "Nb", "C", "Nb", "Nb", "Nb", "Nb", "Nb", "Nb", "C", "C", "C", "C", "C", "C", "C", "C", "C", "C", "C", "C", "C", "C", "C", "C", "C", "C", "C", "C", "C", "C", "C", "C", "C", "C", "C", "C", "C", "C", "C", "C", "C", "C", "C", "C", "C", "C", "C", "C", "C", "C", "C", "C", "C", "C", "C", "C", "C", "C", "C", "C", "C", "C", "C", "C", "C", "C", "C", "C", "C", "C", "C", "C", "C", "C", "C", "C", "C", "C", "C", "C", "C", "C", "C", "C", "C", "C", "C", "C", "C", "C", "C", "C", "C", "C", "C", "C", "C", "C", "C", "C", "C", "C", "C", "C", "C", "C", "C", "C", "C", "C", "C", "C", "C", "C", "C", "C", "C", "C", "C", "C", "C", "C", "C", "C", "C", "C", "C", "C", "C", "C", "C", "C", "C", "C", "C", "C", "C", "C", "C", "C", "C", "C", "C", "C", "C", "C", "C", "C", "C", "C", "C", "C", "C", "C", "C", "C", "C", "C", "C", "C", "C", "C", "C", "C", "C", "C", "C", "C", "C", "C", "C", "C", "C", "C", "C", "C", "C", "C", "C", "C", "C", "C", "C", "C", "C", "C", "C", "C", "Nb", "Nb", "Nb", "Nb", "Nb", "Nb", "C", "C", "Nb", "Nb", "Nb", "Nb", "Nb", "Nb", "Nb", "Nb", "Nb", "Nb", "Nb", "Nb", "Nb", "Nb", "Nb", "Nb", "Nb", "Nb"], "cartesian_positions_angstrom": [[-2.688, 3.939, -13.04], [-2.285, 0.648, -12.844], [-7.71, 2.79, -12.813], [-8.35, 6.138, -12.788], [-5.563, 4.996, -12.774], [-5.029, 1.831, -12.721], [-4.163, 3.633, -11.577], [-3.281, 5.514, -10.566], [-2.928, 2.163, -10.494], [-0.808, 4.361, -10.488], [-4.954, 0.057, -10.428], [-7.544, 1.23, -10.415], [-5.81, 3.553, -10.277], [-7.539, 2.904, -8.512], [-1.274, 0.713, -8.514], [-3.79, 0.741, -8.486], [-6.277, 0.71, -8.485], [-6.296, 5.09, -8.479], [-2.52, 2.925, -8.447], [-1.275, 5.09, -8.439], [-3.788, 5.072, -8.442], [-5.006, 2.893, -8.399], [-7.55, 1.437, -8.021], [-2.52, 1.452, -8.009], [-1.259, 3.628, -7.992], [-6.288, 3.631, -7.977], [-5.03, 5.815, -7.98], [-7.561, 5.805, -7.976], [-2.529, 5.814, -7.981], [-5.034, 1.453, -7.952], [-3.769, 3.634, -7.94], [-2.524, 1.448, -6.416], [-7.559, 1.452, -6.426], [-1.249, 3.631, -6.414], [-5.044, 5.827, -6.412], [-6.293, 3.637, -6.411], [-5.042, 1.449, -6.4], [-7.556, 5.812, -6.412], [-2.519, 5.818, -6.414], [-3.776, 3.633, -6.396], [-0.001, -0.002, -5.914], [-1.265, 2.18, -5.916], [-6.299, 2.182, -5.904], [-5.035, 4.369, -5.913], [-7.554, 4.359, -5.912], [-2.517, 4.36, -5.913], [-3.778, 6.536, -5.908], [-3.779, 2.178, -5.901], [-5.043, -0.0, -5.902], [-7.553, 0.003, -4.366], [-5.041, 4.362, -4.374], [-1.26, 2.175, -4.363], [-2.515, 4.358, -4.368], [-7.55, 4.358, -4.369], [-6.292, 2.182, -4.36], [-6.292, 6.538, -4.362], [-3.779, 2.182, -4.362], [-2.524, -0.0, -4.364], [-5.035, 2.914, -3.85], [-6.294, 5.086, -3.845], [-6.293, 0.728, -3.852], [-2.518, 2.903, -3.851], [-3.781, 5.085, -3.855], [-3.777, 0.731, -3.847], [-7.552, 2.904, -3.853], [-1.255, 5.086, -3.854], [-1.263, 0.721, -3.852], [-5.036, 2.907, -2.313], [-6.294, 5.088, -2.313], [-6.294, 0.727, -2.313], [-2.518, 2.907, -2.313], [-3.777, 5.088, -2.313], [-3.777, 0.727, -2.313], [-7.553, 2.907, -2.313], [-1.259, 5.088, -2.313], [-1.259, 0.727, -2.313], [-3.777, 3.634, -1.799], [-5.036, 5.814, -1.799], [-5.036, 1.454, -1.799], [-1.259, 3.634, -1.799], [-2.518, 5.814, -1.799], [-2.518, 1.454, -1.799], [-6.294, 3.634, -1.799], [-7.553, 5.814, -1.799], [-7.553, 1.454, -1.799], [-3.777, 3.634, -0.257], [-5.036, 5.814, -0.257], [-5.036, 1.454, -0.257], [-1.259, 3.634, -0.257], [-2.518, 5.814, -0.257], [-2.518, 1.454, -0.257], [-6.294, 3.634, -0.257], [-7.553, 5.814, -0.257], [-7.553, 1.454, -0.257], [-2.518, 4.361, 0.257], [-3.777, 6.541, 0.257], [-3.777, 2.18, 0.257], [-7.553, 4.361, 0.257], [-1.259, 6.541, 0.257], [-1.259, 2.18, 0.257], [-5.036, 4.361, 0.257], [-6.294, 6.541, 0.257], [-6.294, 2.18, 0.257], [-2.518, 4.361, 1.799], [-3.777, 6.541, 1.799], [-3.777, 2.18, 1.799], [-7.553, 4.361, 1.799], [-1.259, 6.541, 1.799], [-1.259, 2.18, 1.799], [-5.036, 4.361, 1.799], [-6.294, 6.541, 1.799], [-6.294, 2.18, 1.799], [-1.259, 5.088, 2.313], [-1.259, 0.727, 2.313], [-2.518, 2.907, 2.313], [-6.294, 5.088, 2.313], [-6.294, 0.727, 2.313], [-7.553, 2.907, 2.313], [-3.777, 5.088, 2.313], [-3.777, 0.727, 2.313], [-5.036, 2.907, 2.313], [-1.262, 5.082, 3.846], [-1.263, 0.731, 3.854], [-2.517, 2.908, 3.854], [-6.285, 5.09, 3.849], [-6.291, 0.723, 3.849], [-7.549, 2.902, 3.85], [-3.779, 5.085, 3.848], [-3.78, 0.731, 3.859], [-5.041, 2.909, 3.848], [-7.555, 5.808, 4.359], [-2.523, 1.457, 4.366], [-5.041, 1.457, 4.37], [-6.296, 3.637, 4.361], [-5.033, 5.818, 4.371], [-1.254, 3.631, 4.358], [-3.779, 3.63, 4.365], [-2.516, 5.813, 4.365], [-7.548, 1.448, 4.36], [-7.549, 5.811, 5.9], [-1.255, 3.631, 5.897], [-5.039, 1.447, 5.912], [-2.52, 1.453, 5.904], [-6.297, 3.632, 5.898], [-2.511, 5.812, 5.903], [-3.779, 3.63, 5.904], [-5.034, 5.811, 5.909], [-7.548, 1.45, 5.895], [-1.254, 2.176, 6.412], [-8.808, 6.543, 6.413], [-7.55, 4.358, 6.414], [-6.297, 2.177, 6.418], [-3.772, 6.54, 6.409], [-2.517, 4.356, 6.409], [-5.04, 4.353, 6.422], [-3.781, 2.18, 6.414], [-6.294, 6.535, 6.419], [-1.255, 2.184, 7.953], [-7.546, 4.362, 7.954], [0.0, 0.002, 7.962], [-2.513, 4.36, 7.95], [-3.778, 6.542, 7.947], [-5.032, 4.358, 7.967], [-6.29, 2.181, 7.971], [-3.773, 2.178, 7.966], [-5.033, 0.005, 7.966], [-3.773, 5.088, 8.446], [-1.264, 0.733, 8.457], [-1.25, 5.079, 8.455], [-2.507, 2.908, 8.474], [-6.288, 5.091, 8.472], [-5.033, 2.903, 8.483], [-7.548, 2.912, 8.471], [-3.777, 0.73, 8.474], [-6.297, 0.729, 8.482], [-3.761, 5.093, 9.995], [-1.266, 0.73, 10.013], [-1.254, 5.088, 10.02], [-6.284, 5.104, 10.045], [-2.517, 2.9, 10.054], [-3.779, 0.728, 10.054], [-5.036, 2.918, 10.058], [-7.547, 2.915, 10.042], [-6.303, 0.735, 10.078], [-2.5, 5.826, 10.449], [-5.008, 5.811, 10.494], [-3.761, 3.658, 10.518], [-2.524, 1.435, 10.544], [-7.588, 1.467, 10.53], [-6.29, 3.653, 10.544], [-1.251, 3.633, 10.562], [-7.561, 5.812, 10.564], [-5.042, 1.446, 10.574], [-4.852, 3.017, 12.365], [-2.804, 5.161, 12.477], [-6.651, 0.762, 12.478], [-7.337, 4.317, 12.541], [-1.703, 2.152, 12.581], [-5.086, 6.671, 12.549], [-1.163, 5.643, 13.701], [-3.252, 3.422, 13.699], [-1.224, 0.474, 14.841], [-4.624, 4.82, 14.854], [-6.72, 2.661, 14.877], [-3.945, 1.702, 14.87], [-1.685, 3.926, 15.0], [-7.139, 6.045, 15.09], [-6.36, 1.12, 17.243], [-1.52, 2.156, 17.249], [-4.235, 3.259, 17.21], [-6.979, 4.336, 17.231], [-2.166, 5.488, 17.252], [-4.866, 6.548, 17.206], [-6.69, 2.73, 19.51], [-1.819, 3.812, 19.526], [-4.58, 4.852, 19.447], [-7.279, 6.001, 19.528], [-1.195, 0.557, 19.522], [-3.952, 1.684, 19.459]]}, "structure_relaxed_in_r2scan": {"lattice_angstrom": [[-1.259, 6.541, 0.0], [-7.553, 0.0, 0.0], [-1.813, 2.766, 34.48]], "species": ["Nb", "Nb", "Nb", "Nb", "Nb", "Nb", "C", "Nb", "Nb", "Nb", "Nb", "Nb", "Nb", "C", "C", "C", "C", "C", "C", "C", "C", "C", "C", "C", "C", "C", "C", "C", "C", "C", "C", "C", "C", "C", "C", "C", "C", "C", "C", "C", "C", "C", "C", "C", "C", "C", "C", "C", "C", "C", "C", "C", "C", "C", "C", "C", "C", "C", "C", "C", "C", "C", "C", "C", "C", "C", "C", "C", "C", "C", "C", "C", "C", "C", "C", "C", "C", "C", "C", "C", "C", "C", "C", "C", "C", "C", "C", "C", "C", "C", "C", "C", "C", "C", "C", "C", "C", "C", "C", "C", "C", "C", "C", "C", "C", "C", "C", "C", "C", "C", "C", "C", "C", "C", "C", "C", "C", "C", "C", "C", "C", "C", "C", "C", "C", "C", "C", "C", "C", "C", "C", "C", "C", "C", "C", "C", "C", "C", "C", "C", "C", "C", "C", "C", "C", "C", "C", "C", "C", "C", "C", "C", "C", "C", "C", "C", "C", "C", "C", "C", "C", "C", "C", "C", "C", "C", "C", "C", "C", "C", "C", "C", "C", "C", "C", "C", "C", "C", "C", "C", "C", "C", "C", "C", "C", "C", "C", "C", "C", "C", "C", "C", "C", "Nb", "Nb", "Nb", "Nb", "Nb", "Nb", "C", "C", "Nb", "Nb", "Nb", "Nb", "Nb", "Nb", "Nb", "Nb", "Nb", "Nb", "Nb", "Nb", "Nb", "Nb", "Nb", "Nb", "Nb", "Nb"], "cartesian_positions_angstrom": [[-2.939, 3.889, -13.054], [-2.513, 0.658, -12.826], [-7.916, 2.752, -12.8], [-8.598, 6.098, -12.795], [-5.809, 4.973, -12.769], [-5.238, 1.775, -12.753], [-4.409, 3.631, -11.573], [-3.493, 5.485, -10.608], [-3.138, 2.192, -10.524], [-1.122, 4.201, -10.466], [-5.056, 0.016, -10.41], [-7.66, 1.186, -10.425], [-6.018, 3.547, -10.28], [-7.546, 2.904, -8.511], [-1.286, 0.71, -8.504], [-3.783, 0.738, -8.509], [-6.288, 0.72, -8.49], [-6.291, 5.094, -8.477], [-2.506, 2.943, -8.476], [-1.266, 5.102, -8.447], [-3.787, 5.082, -8.446], [-4.989, 2.887, -8.45], [-7.56, 1.446, -8.015], [-2.515, 1.462, -8.015], [-1.254, 3.642, -7.986], [-6.276, 3.629, -7.985], [-5.033, 5.817, -7.986], [-7.56, 5.815, -7.986], [-2.526, 5.816, -7.979], [-5.032, 1.452, -7.98], [-3.764, 3.644, -7.967], [-2.522, 1.458, -6.431], [-7.553, 1.453, -6.428], [-1.248, 3.633, -6.417], [-5.036, 5.823, -6.418], [-6.29, 3.639, -6.417], [-5.036, 1.451, -6.415], [-7.549, 5.817, -6.419], [-2.519, 5.816, -6.42], [-3.77, 3.635, -6.408], [0.0, -0.001, -5.92], [-1.258, 2.18, -5.924], [-6.292, 2.182, -5.922], [-5.029, 4.366, -5.914], [-7.55, 4.365, -5.915], [-2.512, 4.363, -5.912], [-3.776, 6.545, -5.917], [-3.776, 2.18, -5.91], [-5.034, 0.002, -5.909], [-7.552, 0.004, -4.371], [-5.037, 4.363, -4.367], [-1.258, 2.181, -4.372], [-2.514, 4.361, -4.368], [-7.549, 4.361, -4.367], [-6.296, 2.185, -4.369], [-6.294, 6.543, -4.366], [-3.776, 2.18, -4.366], [-2.518, 0.002, -4.37], [-5.034, 2.909, -3.857], [-6.294, 5.09, -3.854], [-6.294, 0.731, -3.856], [-2.517, 2.907, -3.856], [-3.775, 5.089, -3.857], [-3.776, 0.727, -3.854], [-7.554, 2.908, -3.856], [-1.256, 5.09, -3.857], [-1.259, 0.729, -3.856], [-5.036, 2.907, -2.313], [-6.294, 5.088, -2.313], [-6.294, 0.727, -2.313], [-2.518, 2.907, -2.313], [-3.777, 5.088, -2.313], [-3.777, 0.727, -2.313], [-7.553, 2.907, -2.313], [-1.259, 5.088, -2.313], [-1.259, 0.727, -2.313], [-3.777, 3.634, -1.799], [-5.036, 5.814, -1.799], [-5.036, 1.454, -1.799], [-1.259, 3.634, -1.799], [-2.518, 5.814, -1.799], [-2.518, 1.454, -1.799], [-6.294, 3.634, -1.799], [-7.553, 5.814, -1.799], [-7.553, 1.454, -1.799], [-3.777, 3.634, -0.257], [-5.036, 5.814, -0.257], [-5.036, 1.454, -0.257], [-1.259, 3.634, -0.257], [-2.518, 5.814, -0.257], [-2.518, 1.454, -0.257], [-6.294, 3.634, -0.257], [-7.553, 5.814, -0.257], [-7.553, 1.454, -0.257], [-2.518, 4.361, 0.257], [-3.777, 6.541, 0.257], [-3.777, 2.18, 0.257], [-7.553, 4.361, 0.257], [-1.259, 6.541, 0.257], [-1.259, 2.18, 0.257], [-5.036, 4.361, 0.257], [-6.294, 6.541, 0.257], [-6.294, 2.18, 0.257], [-2.518, 4.361, 1.799], [-3.777, 6.541, 1.799], [-3.777, 2.18, 1.799], [-7.553, 4.361, 1.799], [-1.259, 6.541, 1.799], [-1.259, 2.18, 1.799], [-5.036, 4.361, 1.799], [-6.294, 6.541, 1.799], [-6.294, 2.18, 1.799], [-1.259, 5.088, 2.313], [-1.259, 0.727, 2.313], [-2.518, 2.907, 2.313], [-6.294, 5.088, 2.313], [-6.294, 0.727, 2.313], [-7.553, 2.907, 2.313], [-3.777, 5.088, 2.313], [-3.777, 0.727, 2.313], [-5.036, 2.907, 2.313], [-1.259, 5.085, 3.854], [-1.258, 0.728, 3.857], [-2.52, 2.906, 3.855], [-6.294, 5.084, 3.855], [-6.294, 0.726, 3.854], [-7.551, 2.904, 3.854], [-3.777, 5.091, 3.855], [-3.779, 0.727, 3.856], [-5.035, 2.908, 3.854], [-7.553, 5.814, 4.367], [-2.52, 1.452, 4.367], [-5.037, 1.455, 4.369], [-6.294, 3.631, 4.371], [-5.038, 5.814, 4.37], [-1.258, 3.631, 4.366], [-3.778, 3.637, 4.366], [-2.516, 5.814, 4.372], [-7.55, 1.452, 4.371], [-7.552, 5.815, 5.91], [-1.259, 3.636, 5.908], [-5.034, 1.458, 5.914], [-2.517, 1.456, 5.91], [-6.291, 3.633, 5.914], [-2.516, 5.816, 5.915], [-3.777, 3.633, 5.909], [-5.038, 5.817, 5.914], [-7.554, 1.454, 5.914], [-1.258, 2.184, 6.421], [-8.808, 6.542, 6.425], [-7.55, 4.36, 6.42], [-6.294, 2.179, 6.426], [-3.778, 6.544, 6.42], [-2.519, 4.36, 6.42], [-5.034, 4.36, 6.423], [-3.775, 2.182, 6.424], [-6.298, 6.546, 6.424], [-1.258, 2.186, 7.965], [-7.548, 4.358, 7.965], [-0.002, -0.004, 7.972], [-2.514, 4.361, 7.965], [-3.776, 6.544, 7.962], [-5.039, 4.361, 7.972], [-6.296, 2.177, 7.98], [-3.773, 2.177, 7.976], [-5.04, 0.0, 7.974], [-3.776, 5.087, 8.456], [-1.261, 0.736, 8.467], [-1.249, 5.079, 8.472], [-2.513, 2.908, 8.481], [-6.296, 5.09, 8.482], [-5.033, 2.902, 8.481], [-7.552, 2.908, 8.481], [-3.782, 0.725, 8.478], [-6.301, 0.724, 8.489], [-3.768, 5.092, 10.005], [-1.269, 0.729, 10.023], [-1.255, 5.086, 10.036], [-6.287, 5.089, 10.056], [-2.514, 2.904, 10.058], [-3.777, 0.721, 10.049], [-5.034, 2.912, 10.054], [-7.551, 2.905, 10.05], [-6.311, 0.721, 10.074], [-2.498, 5.831, 10.462], [-5.014, 5.802, 10.506], [-3.754, 3.65, 10.525], [-2.53, 1.437, 10.533], [-7.59, 1.463, 10.543], [-6.296, 3.642, 10.553], [-1.246, 3.631, 10.568], [-7.562, 5.802, 10.565], [-5.047, 1.438, 10.578], [-4.919, 2.968, 12.379], [-2.936, 5.109, 12.441], [-6.705, 0.755, 12.545], [-7.446, 4.296, 12.523], [-1.81, 2.124, 12.596], [-5.166, 6.653, 12.568], [-1.305, 5.631, 13.663], [-3.363, 3.346, 13.706], [-1.334, 0.46, 14.862], [-4.697, 4.82, 14.861], [-6.796, 2.66, 14.891], [-4.115, 1.639, 14.87], [-1.796, 3.888, 14.99], [-7.272, 5.996, 15.065], [-6.414, 1.131, 17.253], [-1.572, 2.169, 17.247], [-4.314, 3.277, 17.181], [-7.044, 4.367, 17.212], [-2.228, 5.507, 17.255], [-4.922, 6.572, 17.185], [-6.716, 2.841, 19.406], [-1.876, 3.897, 19.437], [-4.625, 4.959, 19.356], [-7.335, 6.086, 19.449], [-1.201, 0.645, 19.424], [-3.961, 1.795, 19.358]]}}, {"contact_face": "(110)", "contact_strains_percent": [1.7, -6.6], "area_angstrom2": 43.9, "formula": "C162Nb36", "electron_barrier_eV": 4.19, "hole_barrier_eV": 1.11, "interface_energy_J_per_m2": 1.97, "k_mesh": [6, 4, 1], "largest_force_eV_per_angstrom": 0.25, "relaxation_settled": true, "thickest_mixed_layer_angstrom": 1.3, "contact_atoms": 36, "contact_atoms_over_3.6_angstrom_from_the_semiconductors": 18, "structure_from_the_learned_potential": {"lattice_angstrom": [[0.0, 4.361, 0.0], [-10.071, 0.0, 0.0], [1.68, -0.505, 35.486]], "species": ["Nb", "Nb", "Nb", "Nb", "Nb", "Nb", "C", "Nb", "Nb", "Nb", "Nb", "Nb", "Nb", "C", "C", "C", "C", "C", "C", "C", "C", "C", "C", "C", "C", "C", "C", "C", "C", "C", "C", "C", "C", "C", "C", "C", "C", "C", "C", "C", "C", "C", "C", "C", "C", "C", "C", "C", "C", "C", "C", "C", "C", "C", "C", "C", "C", "C", "C", "C", "C", "C", "C", "C", "C", "C", "C", "C", "C", "C", "C", "C", "C", "C", "C", "C", "C", "C", "C", "C", "C", "C", "C", "C", "C", "C", "C", "C", "C", "C", "C", "C", "C", "C", "C", "C", "C", "C", "C", "C", "C", "C", "C", "C", "C", "C", "C", "C", "C", "C", "C", "C", "C", "C", "C", "C", "C", "C", "C", "C", "C", "C", "C", "C", "C", "C", "C", "C", "C", "C", "C", "C", "C", "C", "C", "C", "C", "C", "C", "C", "C", "C", "C", "C", "C", "C", "C", "C", "C", "C", "C", "C", "C", "C", "C", "C", "C", "C", "C", "C", "C", "C", "C", "C", "C", "C", "C", "C", "C", "C", "C", "C", "C", "Nb", "Nb", "Nb", "Nb", "Nb", "Nb", "C", "Nb", "Nb", "Nb", "Nb", "Nb", "Nb", "Nb", "Nb", "Nb", "Nb", "Nb", "Nb", "Nb", "Nb", "Nb", "Nb", "Nb", "Nb"], "cartesian_positions_angstrom": [[-3.785, 0.486, -15.28], [-8.817, 2.87, -15.03], [-0.422, 0.691, -15.021], [-7.144, 0.69, -15.03], [-2.138, 2.8, -14.987], [-5.43, 2.798, -14.992], [-3.785, 1.815, -13.704], [-5.511, 0.968, -12.577], [-2.056, 0.975, -12.574], [-0.353, 3.003, -12.502], [-8.815, 0.802, -12.498], [-7.208, 3.0, -12.501], [-3.78, 3.346, -12.312], [-8.81, 2.188, -10.566], [-0.002, -0.001, -10.551], [-7.539, 4.364, -10.554], [-1.278, 2.171, -10.53], [-6.274, 2.174, -10.532], [-2.536, 4.349, -10.501], [-5.01, 4.355, -10.503], [-3.774, 2.157, -10.459], [-8.805, 0.723, -10.068], [-10.072, 2.901, -10.06], [-7.549, 2.906, -10.06], [-6.282, 0.72, -10.042], [-1.262, 0.716, -10.04], [-5.03, 2.903, -10.004], [-2.518, 2.897, -9.998], [-3.772, 0.723, -9.985], [-8.809, 0.732, -8.485], [0.0, 2.911, -8.482], [-7.552, 2.908, -8.478], [-1.261, 0.726, -8.47], [-6.29, 0.721, -8.471], [-5.033, 2.911, -8.45], [-2.515, 2.907, -8.447], [-3.77, 0.734, -8.442], [-8.812, 3.64, -7.98], [-10.069, 1.456, -7.98], [-7.548, 1.452, -7.977], [-1.257, 3.634, -7.963], [-6.295, 3.633, -7.961], [-2.51, 1.454, -7.947], [-5.036, 1.454, -7.952], [-3.773, 3.641, -7.942], [0.002, 1.45, -6.423], [-8.816, 3.636, -6.422], [-1.256, 3.637, -6.415], [-7.555, 1.456, -6.424], [-2.516, 1.461, -6.411], [-6.293, 3.638, -6.415], [-5.04, 1.45, -6.41], [-3.77, 3.634, -6.404], [-8.812, 2.181, -5.915], [-7.556, 4.361, -5.912], [0.001, 0.0, -5.907], [-6.297, 2.184, -5.902], [-2.513, 4.37, -5.899], [-1.254, 2.181, -5.906], [-3.779, 2.18, -5.899], [-5.032, -0.005, -5.897], [-6.299, 2.178, -4.364], [-8.816, 2.183, -4.371], [-7.552, 0.001, -4.367], [-10.073, 4.359, -4.37], [-1.266, 2.179, -4.367], [-2.516, 0.004, -4.363], [-5.035, 4.359, -4.363], [-3.776, 2.179, -4.365], [-3.777, 0.727, -3.851], [-5.038, 2.904, -3.855], [-1.257, 0.728, -3.852], [-2.52, 2.912, -3.853], [-8.815, 0.727, -3.858], [-0.008, 2.905, -3.858], [-6.292, 0.727, -3.852], [-7.556, 2.905, -3.856], [-3.777, 0.727, -2.313], [-5.036, 2.907, -2.313], [-1.259, 0.727, -2.313], [-2.518, 2.907, -2.313], [-8.812, 0.727, -2.313], [0.0, 2.907, -2.313], [-6.294, 0.727, -2.313], [-7.553, 2.907, -2.313], [-2.518, 1.454, -1.799], [-3.777, 3.634, -1.799], [0.0, 1.454, -1.799], [-1.259, 3.634, -1.799], [-7.553, 1.454, -1.799], [-8.812, 3.634, -1.799], [-5.036, 1.454, -1.799], [-6.294, 3.634, -1.799], [-2.518, 1.454, -0.257], [-3.777, 3.634, -0.257], [0.0, 1.454, -0.257], [-1.259, 3.634, -0.257], [-7.553, 1.454, -0.257], [-8.812, 3.634, -0.257], [-5.036, 1.454, -0.257], [-6.294, 3.634, -0.257], [-1.259, 2.18, 0.257], [-2.518, 4.361, 0.257], [-8.812, 2.18, 0.257], [0.0, 4.361, 0.257], [-6.294, 2.18, 0.257], [-7.553, 4.361, 0.257], [-3.777, 2.18, 0.257], [-5.036, 4.361, 0.257], [-1.259, 2.18, 1.799], [-2.518, 4.361, 1.799], [-8.812, 2.18, 1.799], [0.0, 4.361, 1.799], [-6.294, 2.18, 1.799], [-7.553, 4.361, 1.799], [-3.777, 2.18, 1.799], [-5.036, 4.361, 1.799], [0.0, 2.907, 2.313], [-1.259, 0.727, 2.313], [-7.553, 2.907, 2.313], [-8.812, 0.727, 2.313], [-5.036, 2.907, 2.313], [-6.294, 0.727, 2.313], [-2.518, 2.907, 2.313], [-3.777, 0.727, 2.313], [-0.003, 2.911, 3.851], [-1.263, 0.724, 3.852], [-7.553, 2.911, 3.855], [-8.815, 0.724, 3.85], [-5.035, 2.909, 3.859], [-6.292, 0.729, 3.851], [-2.521, 2.911, 3.859], [-3.776, 0.723, 3.856], [-7.552, 1.454, 4.364], [-8.814, 3.634, 4.359], [-1.263, 3.634, 4.368], [-0.006, 1.456, 4.362], [-6.291, 3.637, 4.362], [-5.032, 1.453, 4.373], [-3.778, 3.632, 4.376], [-2.521, 1.454, 4.372], [-8.809, 3.627, 5.89], [-7.552, 1.458, 5.902], [-10.081, 1.449, 5.899], [-6.299, 3.632, 5.906], [-1.261, 3.636, 5.912], [-5.037, 1.452, 5.927], [-2.516, 1.453, 5.926], [-3.78, 3.627, 5.929], [-8.819, 2.174, 6.398], [-7.557, 0.003, 6.404], [-10.064, 4.356, 6.405], [-6.294, 2.183, 6.433], [-1.258, 2.185, 6.43], [-3.777, 2.174, 6.444], [-2.521, -0.003, 6.438], [-5.041, 4.356, 6.437], [-8.817, 2.189, 7.946], [-7.553, 0.007, 7.958], [-10.072, 0.008, 7.962], [-6.307, 2.191, 8.006], [-1.253, 2.187, 8.004], [-2.518, 0.008, 8.022], [-5.04, 0.004, 8.023], [-3.779, 2.183, 8.032], [-8.811, 0.746, 8.413], [-10.055, 2.917, 8.466], [-7.578, 2.918, 8.466], [-1.242, 0.733, 8.494], [-6.315, 0.735, 8.492], [-5.047, 2.907, 8.514], [-2.512, 2.909, 8.512], [-3.779, 0.719, 8.53], [-8.814, 3.916, 10.276], [-2.182, 4.268, 10.462], [-3.788, 2.106, 10.462], [-5.398, 4.263, 10.471], [-7.098, 1.929, 10.54], [-0.475, 1.938, 10.542], [-8.825, 1.081, 11.671], [-0.399, 0.093, 12.949], [-7.179, 0.099, 12.961], [-2.118, 2.202, 12.986], [-5.465, 2.205, 12.998], [-3.792, 0.023, 12.996], [-8.82, 2.407, 13.252], [-8.819, 0.134, 15.549], [-0.469, 2.286, 15.524], [-2.121, 0.088, 15.456], [-3.795, 2.265, 15.451], [-5.461, 0.094, 15.485], [-7.105, 2.292, 15.558], [-0.391, 0.099, 17.93], [-2.111, 2.253, 17.907], [-3.824, 0.096, 17.901], [-5.468, 2.294, 17.972], [-7.134, 0.123, 18.004], [-8.809, 2.299, 17.997]]}, "structure_relaxed_in_r2scan": {"lattice_angstrom": [[0.0, 4.361, 0.0], [-10.071, 0.0, 0.0], [1.682, -0.537, 35.322]], "species": ["Nb", "Nb", "Nb", "Nb", "Nb", "Nb", "C", "Nb", "Nb", "Nb", "Nb", "Nb", "Nb", "C", "C", "C", "C", "C", "C", "C", "C", "C", "C", "C", "C", "C", "C", "C", "C", "C", "C", "C", "C", "C", "C", "C", "C", "C", "C", "C", "C", "C", "C", "C", "C", "C", "C", "C", "C", "C", "C", "C", "C", "C", "C", "C", "C", "C", "C", "C", "C", "C", "C", "C", "C", "C", "C", "C", "C", "C", "C", "C", "C", "C", "C", "C", "C", "C", "C", "C", "C", "C", "C", "C", "C", "C", "C", "C", "C", "C", "C", "C", "C", "C", "C", "C", "C", "C", "C", "C", "C", "C", "C", "C", "C", "C", "C", "C", "C", "C", "C", "C", "C", "C", "C", "C", "C", "C", "C", "C", "C", "C", "C", "C", "C", "C", "C", "C", "C", "C", "C", "C", "C", "C", "C", "C", "C", "C", "C", "C", "C", "C", "C", "C", "C", "C", "C", "C", "C", "C", "C", "C", "C", "C", "C", "C", "C", "C", "C", "C", "C", "C", "C", "C", "C", "C", "C", "C", "C", "C", "C", "C", "C", "Nb", "Nb", "Nb", "Nb", "Nb", "Nb", "C", "Nb", "Nb", "Nb", "Nb", "Nb", "Nb", "Nb", "Nb", "Nb", "Nb", "Nb", "Nb", "Nb", "Nb", "Nb", "Nb", "Nb", "Nb"], "cartesian_positions_angstrom": [[-3.793, 0.448, -15.237], [-8.823, 2.908, -15.016], [-0.407, 0.737, -15.018], [-7.149, 0.731, -15.022], [-2.131, 2.794, -14.967], [-5.424, 2.771, -14.975], [-3.779, 1.792, -13.672], [-5.549, 0.972, -12.559], [-2.016, 0.976, -12.563], [-0.343, 3.008, -12.542], [-8.815, 0.814, -12.566], [-7.22, 3.002, -12.548], [-3.78, 3.338, -12.325], [-8.814, 2.194, -10.601], [-0.022, 0.007, -10.582], [-7.535, 4.371, -10.584], [-1.293, 2.175, -10.545], [-6.264, 2.176, -10.546], [-2.541, 4.349, -10.512], [-5.012, 4.347, -10.511], [-3.775, 2.148, -10.468], [-8.815, 0.73, -10.09], [-10.079, 2.908, -10.077], [-7.547, 2.91, -10.08], [-6.286, 0.723, -10.052], [-1.267, 0.724, -10.048], [-5.03, 2.892, -10.013], [-2.523, 2.895, -10.009], [-3.777, 0.714, -9.993], [-8.816, 0.726, -8.506], [0.001, 2.908, -8.498], [-7.552, 2.903, -8.5], [-1.266, 0.726, -8.479], [-6.299, 0.722, -8.484], [-5.034, 2.906, -8.46], [-2.519, 2.909, -8.456], [-3.783, 0.724, -8.451], [-8.809, 3.632, -7.992], [-10.072, 1.454, -7.987], [-7.56, 1.45, -7.985], [-1.256, 3.634, -7.97], [-6.295, 3.631, -7.972], [-2.525, 1.453, -7.954], [-5.044, 1.45, -7.956], [-3.779, 3.634, -7.944], [0.007, 1.453, -6.432], [-8.811, 3.633, -6.433], [-1.254, 3.637, -6.423], [-7.556, 1.451, -6.43], [-2.512, 1.455, -6.415], [-6.3, 3.63, -6.426], [-5.038, 1.453, -6.417], [-3.778, 3.634, -6.409], [-8.809, 2.18, -5.921], [-7.554, 4.359, -5.919], [0.004, 0.0, -5.921], [-6.299, 2.177, -5.913], [-2.516, 4.361, -5.906], [-1.251, 2.182, -5.916], [-3.776, 2.18, -5.906], [-5.043, -0.001, -5.909], [-6.289, 2.181, -4.372], [-8.803, 2.181, -4.373], [-7.552, 0.002, -4.374], [-10.068, 4.364, -4.375], [-1.247, 2.185, -4.374], [-2.513, 0.003, -4.367], [-5.034, 4.363, -4.37], [-3.77, 2.182, -4.366], [-3.774, 0.729, -3.852], [-5.032, 2.91, -3.853], [-1.255, 0.733, -3.855], [-2.508, 2.909, -3.854], [-8.81, 0.726, -3.857], [0.01, 2.91, -3.857], [-6.294, 0.728, -3.855], [-7.545, 2.91, -3.857], [-3.777, 0.727, -2.313], [-5.036, 2.907, -2.313], [-1.259, 0.727, -2.313], [-2.518, 2.907, -2.313], [-8.812, 0.727, -2.313], [0.0, 2.907, -2.313], [-6.294, 0.727, -2.313], [-7.553, 2.907, -2.313], [-2.518, 1.454, -1.799], [-3.777, 3.634, -1.799], [0.0, 1.454, -1.799], [-1.259, 3.634, -1.799], [-7.553, 1.454, -1.799], [-8.812, 3.634, -1.799], [-5.036, 1.454, -1.799], [-6.294, 3.634, -1.799], [-2.518, 1.454, -0.257], [-3.777, 3.634, -0.257], [0.0, 1.454, -0.257], [-1.259, 3.634, -0.257], [-7.553, 1.454, -0.257], [-8.812, 3.634, -0.257], [-5.036, 1.454, -0.257], [-6.294, 3.634, -0.257], [-1.259, 2.18, 0.257], [-2.518, 4.361, 0.257], [-8.812, 2.18, 0.257], [0.0, 4.361, 0.257], [-6.294, 2.18, 0.257], [-7.553, 4.361, 0.257], [-3.777, 2.18, 0.257], [-5.036, 4.361, 0.257], [-1.259, 2.18, 1.799], [-2.518, 4.361, 1.799], [-8.812, 2.18, 1.799], [0.0, 4.361, 1.799], [-6.294, 2.18, 1.799], [-7.553, 4.361, 1.799], [-3.777, 2.18, 1.799], [-5.036, 4.361, 1.799], [0.0, 2.907, 2.313], [-1.259, 0.727, 2.313], [-7.553, 2.907, 2.313], [-8.812, 0.727, 2.313], [-5.036, 2.907, 2.313], [-6.294, 0.727, 2.313], [-2.518, 2.907, 2.313], [-3.777, 0.727, 2.313], [-0.002, 2.907, 3.851], [-1.262, 0.728, 3.855], [-7.55, 2.907, 3.851], [-8.812, 0.725, 3.851], [-5.033, 2.903, 3.86], [-6.29, 0.725, 3.856], [-2.52, 2.905, 3.861], [-3.776, 0.726, 3.862], [-7.548, 1.453, 4.363], [-8.811, 3.632, 4.361], [-1.263, 3.634, 4.368], [-0.003, 1.454, 4.364], [-6.289, 3.632, 4.369], [-5.032, 1.451, 4.38], [-3.777, 3.632, 4.378], [-2.521, 1.452, 4.379], [-8.811, 3.634, 5.895], [-7.552, 1.452, 5.902], [-10.072, 1.455, 5.902], [-6.291, 3.633, 5.915], [-1.261, 3.635, 5.915], [-5.033, 1.451, 5.935], [-2.52, 1.455, 5.934], [-3.776, 3.632, 5.937], [-8.811, 2.18, 6.391], [-7.552, -0.002, 6.402], [-10.071, 4.361, 6.4], [-6.295, 2.181, 6.421], [-1.258, 2.182, 6.422], [-3.778, 2.178, 6.448], [-2.518, -0.0, 6.438], [-5.035, 4.358, 6.441], [-8.813, 2.192, 7.933], [-7.556, 0.014, 7.954], [-10.067, 0.014, 7.952], [-6.302, 2.187, 7.99], [-1.253, 2.188, 7.99], [-2.509, 0.002, 8.017], [-5.044, -0.001, 8.02], [-3.776, 2.177, 8.031], [-8.812, 0.758, 8.408], [-10.048, 2.92, 8.453], [-7.578, 2.92, 8.452], [-1.226, 0.736, 8.486], [-6.326, 0.735, 8.488], [-5.053, 2.899, 8.525], [-2.5, 2.902, 8.523], [-3.776, 0.712, 8.542], [-8.813, 3.931, 10.267], [-2.178, 4.261, 10.484], [-3.777, 2.093, 10.507], [-5.372, 4.267, 10.488], [-7.045, 1.934, 10.501], [-0.506, 1.932, 10.504], [-8.814, 1.115, 11.614], [-0.391, 0.115, 12.909], [-7.168, 0.136, 12.917], [-2.115, 2.172, 12.96], [-5.444, 2.176, 12.964], [-3.769, 0.001, 12.957], [-8.8, 2.46, 13.179], [-8.823, 0.182, 15.455], [-0.456, 2.29, 15.442], [-2.095, 0.05, 15.425], [-3.792, 2.214, 15.4], [-5.444, 0.079, 15.426], [-7.094, 2.32, 15.481], [-0.384, 0.081, 17.824], [-2.088, 2.189, 17.81], [-3.817, 0.052, 17.785], [-5.468, 2.292, 17.839], [-7.119, 0.158, 17.866], [-8.816, 2.322, 17.841]]}}, {"contact_face": "(110)", "contact_strains_percent": [6.7, -6.6], "area_angstrom2": 38.4, "formula": "C142Nb30", "electron_barrier_eV": 4.13, "hole_barrier_eV": 1.16, "interface_energy_J_per_m2": 2.13, "k_mesh": [6, 4, 1], "largest_force_eV_per_angstrom": 0.22, "relaxation_settled": true, "thickest_mixed_layer_angstrom": 1.4, "contact_atoms": 30, "contact_atoms_over_3.6_angstrom_from_the_semiconductors": 14, "structure_from_the_learned_potential": {"lattice_angstrom": [[0.0, 4.361, 0.0], [-8.812, -2.18, 0.0], [-2.964, 0.698, 35.212]], "species": ["Nb", "Nb", "Nb", "Nb", "Nb", "C", "Nb", "Nb", "Nb", "Nb", "Nb", "C", "C", "C", "C", "C", "C", "C", "C", "C", "C", "C", "C", "C", "C", "C", "C", "C", "C", "C", "C", "C", "C", "C", "C", "C", "C", "C", "C", "C", "C", "C", "C", "C", "C", "C", "C", "C", "C", "C", "C", "C", "C", "C", "C", "C", "C", "C", "C", "C", "C", "C", "C", "C", "C", "C", "C", "C", "C", "C", "C", "C", "C", "C", "C", "C", "C", "C", "C", "C", "C", "C", "C", "C", "C", "C", "C", "C", "C", "C", "C", "C", "C", "C", "C", "C", "C", "C", "C", "C", "C", "C", "C", "C", "C", "C", "C", "C", "C", "C", "C", "C", "C", "C", "C", "C", "C", "C", "C", "C", "C", "C", "C", "C", "C", "C", "C", "C", "C", "C", "C", "C", "C", "C", "C", "C", "C", "C", "C", "C", "C", "C", "C", "C", "C", "C", "C", "C", "C", "C", "C", "Nb", "Nb", "Nb", "Nb", "Nb", "C", "Nb", "Nb", "Nb", "Nb", "Nb", "Nb", "Nb", "Nb", "Nb", "Nb", "Nb", "Nb", "Nb", "Nb", "Nb"], "cartesian_positions_angstrom": [[-6.36, -0.646, -15.272], [-1.075, 1.304, -14.989], [-2.849, 3.482, -14.987], [-4.639, 1.383, -14.98], [-8.089, 1.384, -14.974], [-6.37, 2.347, -13.743], [-8.104, -1.179, -12.573], [-1.114, 3.34, -12.539], [-2.812, 1.144, -12.536], [-4.65, 3.15, -12.548], [-6.346, 0.834, -12.331], [-0.02, 4.348, -10.548], [-3.771, 2.174, -10.549], [-2.506, -0.021, -10.536], [-5.036, -0.011, -10.544], [-1.286, 2.163, -10.533], [-7.571, -0.01, -10.537], [-6.297, 2.171, -10.521], [-3.782, 0.718, -10.052], [-0.013, 2.895, -10.043], [-7.557, -1.466, -10.047], [-5.039, 2.893, -10.048], [-2.527, 2.897, -10.026], [-6.298, 0.708, -10.031], [-1.266, 0.719, -10.032], [-0.007, 2.902, -8.476], [-3.769, 0.723, -8.483], [-2.518, 2.915, -8.472], [-6.3, 0.728, -8.473], [-7.558, -1.449, -8.477], [-5.031, 2.898, -8.479], [-1.265, 0.729, -8.477], [-5.03, 1.448, -7.968], [-7.562, 1.458, -7.971], [-6.291, -0.73, -7.974], [-1.26, 3.636, -7.957], [-3.779, -0.729, -7.966], [-8.82, -0.732, -7.967], [-2.521, 1.461, -7.966], [-7.552, 1.462, -6.424], [-5.029, 1.455, -6.42], [-3.776, -0.718, -6.418], [-1.253, 3.641, -6.411], [-2.521, 1.458, -6.42], [-6.289, -0.728, -6.422], [-8.807, -0.715, -6.422], [0.007, 4.372, -5.909], [-2.515, 0.006, -5.904], [-1.261, 2.184, -5.904], [-6.29, 2.179, -5.907], [-5.035, 0.006, -5.907], [-3.778, 2.189, -5.91], [-7.546, 0.009, -5.909], [0.001, 0.008, -4.369], [-6.291, 2.184, -4.363], [-2.516, 0.006, -4.365], [-5.032, 0.005, -4.37], [-1.252, 2.184, -4.364], [-7.55, 0.004, -4.365], [-3.777, 2.184, -4.37], [-5.033, 2.914, -3.855], [-2.516, 2.908, -3.858], [-3.776, 0.731, -3.852], [-8.808, 0.733, -3.856], [-1.256, 0.732, -3.851], [-6.29, 0.728, -3.857], [-7.552, -1.45, -3.852], [-5.036, 2.907, -2.313], [-2.518, 2.907, -2.313], [-3.777, 0.727, -2.313], [-8.812, 0.727, -2.313], [-1.259, 0.727, -2.313], [-6.294, 0.727, -2.313], [-7.553, -1.454, -2.313], [-3.777, -0.727, -1.799], [-1.259, 3.634, -1.799], [-2.518, 1.454, -1.799], [-7.553, 1.454, -1.799], [0.0, 1.454, -1.799], [-5.036, 1.454, -1.799], [-6.294, -0.727, -1.799], [-3.777, -0.727, -0.257], [-1.259, 3.634, -0.257], [-2.518, 1.454, -0.257], [-7.553, 1.454, -0.257], [0.0, 1.454, -0.257], [-5.036, 1.454, -0.257], [-6.294, -0.727, -0.257], [-2.518, 0.0, 0.257], [0.0, 4.361, 0.257], [-1.259, 2.18, 0.257], [-6.294, 2.18, 0.257], [-7.553, 0.0, 0.257], [-3.777, 2.18, 0.257], [-5.036, 0.0, 0.257], [-2.518, 0.0, 1.799], [0.0, 4.361, 1.799], [-1.259, 2.18, 1.799], [-6.294, 2.18, 1.799], [-7.553, 0.0, 1.799], [-3.777, 2.18, 1.799], [-5.036, 0.0, 1.799], [-1.259, 0.727, 2.313], [-7.553, -1.454, 2.313], [-8.812, 0.727, 2.313], [-5.036, 2.907, 2.313], [-6.294, 0.727, 2.313], [-2.518, 2.907, 2.313], [-3.777, 0.727, 2.313], [-1.273, 0.731, 3.856], [-7.568, -1.455, 3.857], [-8.824, 0.727, 3.854], [-5.049, 2.903, 3.856], [-6.297, 0.724, 3.854], [-2.525, 2.908, 3.856], [-3.782, 0.722, 3.858], [-1.272, 3.635, 4.367], [-5.037, 1.448, 4.368], [-0.016, 1.458, 4.367], [-7.558, 1.449, 4.358], [-6.305, -0.726, 4.366], [-2.529, 1.457, 4.369], [-3.788, -0.735, 4.37], [-7.562, 1.449, 5.896], [-6.301, -0.727, 5.907], [-0.008, 1.454, 5.908], [-1.272, 3.634, 5.913], [-5.039, 1.452, 5.913], [-2.522, 1.455, 5.922], [-3.782, -0.725, 5.923], [-6.297, 2.179, 6.4], [-0.014, 4.358, 6.4], [-7.56, -0.001, 6.409], [-5.042, 0.0, 6.417], [-1.262, 2.184, 6.421], [-3.78, 2.181, 6.427], [-2.527, 0.002, 6.429], [-6.308, 2.187, 7.95], [-8.816, -2.177, 7.949], [-7.556, 0.002, 7.963], [-1.26, 2.193, 7.998], [-5.047, 0.011, 7.996], [-3.784, 2.187, 8.02], [-2.522, 0.012, 8.02], [-7.563, -1.45, 8.394], [-8.792, 0.742, 8.448], [-6.322, 0.746, 8.451], [-1.253, 0.736, 8.488], [-5.054, 2.915, 8.485], [-3.794, 0.728, 8.522], [-2.515, 2.911, 8.519], [-7.563, 1.99, 10.401], [-0.774, 2.106, 10.413], [-5.55, -0.08, 10.42], [-2.359, -0.053, 10.478], [-3.966, 2.125, 10.483], [-7.569, -0.222, 10.873], [-7.568, -0.096, 12.945], [-5.763, 2.089, 12.966], [-0.567, -0.088, 12.947], [-2.282, 2.118, 12.968], [-4.05, -0.065, 12.98], [-2.284, -0.074, 15.351], [-4.044, 2.101, 15.383], [-5.797, -0.082, 15.393], [-7.57, 2.101, 15.338], [-0.537, 2.106, 15.352], [-4.054, -0.092, 17.797], [-5.8, 2.087, 17.797], [-7.522, -0.075, 17.729], [-0.515, -0.048, 17.705], [-2.324, 2.106, 17.734]]}, "structure_relaxed_in_r2scan": {"lattice_angstrom": [[0.0, 4.361, 0.0], [-8.812, -2.18, 0.0], [-3.048, 0.785, 35.086]], "species": ["Nb", "Nb", "Nb", "Nb", "Nb", "C", "Nb", "Nb", "Nb", "Nb", "Nb", "C", "C", "C", "C", "C", "C", "C", "C", "C", "C", "C", "C", "C", "C", "C", "C", "C", "C", "C", "C", "C", "C", "C", "C", "C", "C", "C", "C", "C", "C", "C", "C", "C", "C", "C", "C", "C", "C", "C", "C", "C", "C", "C", "C", "C", "C", "C", "C", "C", "C", "C", "C", "C", "C", "C", "C", "C", "C", "C", "C", "C", "C", "C", "C", "C", "C", "C", "C", "C", "C", "C", "C", "C", "C", "C", "C", "C", "C", "C", "C", "C", "C", "C", "C", "C", "C", "C", "C", "C", "C", "C", "C", "C", "C", "C", "C", "C", "C", "C", "C", "C", "C", "C", "C", "C", "C", "C", "C", "C", "C", "C", "C", "C", "C", "C", "C", "C", "C", "C", "C", "C", "C", "C", "C", "C", "C", "C", "C", "C", "C", "C", "C", "C", "C", "C", "C", "C", "C", "C", "C", "Nb", "Nb", "Nb", "Nb", "Nb", "C", "Nb", "Nb", "Nb", "Nb", "Nb", "Nb", "Nb", "Nb", "Nb", "Nb", "Nb", "Nb", "Nb", "Nb", "Nb"], "cartesian_positions_angstrom": [[-6.266, -0.708, -15.252], [-1.001, 1.208, -14.952], [-2.747, 3.393, -14.949], [-4.536, 1.305, -14.933], [-8.014, 1.303, -14.946], [-6.279, 2.261, -13.767], [-7.959, -1.243, -12.554], [-1.004, 3.324, -12.531], [-2.733, 1.155, -12.532], [-4.598, 3.138, -12.562], [-6.285, 0.802, -12.348], [-0.017, 4.359, -10.545], [-3.758, 2.177, -10.546], [-2.493, -0.024, -10.536], [-5.017, -0.003, -10.535], [-1.284, 2.156, -10.536], [-7.572, 0.0, -10.535], [-6.294, 2.207, -10.536], [-3.769, 0.72, -10.056], [-0.008, 2.902, -10.054], [-7.558, -1.456, -10.045], [-5.029, 2.903, -10.044], [-2.516, 2.898, -10.027], [-6.295, 0.725, -10.045], [-1.26, 0.718, -10.027], [-0.006, 2.905, -8.481], [-3.766, 0.726, -8.482], [-2.517, 2.91, -8.471], [-6.297, 0.733, -8.476], [-7.556, -1.448, -8.476], [-5.028, 2.905, -8.476], [-1.261, 0.728, -8.469], [-5.03, 1.45, -7.976], [-7.56, 1.458, -7.977], [-6.29, -0.726, -7.98], [-1.258, 3.634, -7.963], [-3.773, -0.725, -7.966], [-8.816, -0.726, -7.966], [-2.516, 1.457, -7.963], [-7.555, 1.454, -6.425], [-5.035, 1.452, -6.426], [-3.779, -0.724, -6.42], [-1.255, 3.63, -6.42], [-2.522, 1.449, -6.42], [-6.296, -0.728, -6.428], [-8.809, -0.723, -6.421], [-0.0, 4.364, -5.911], [-2.515, -0.004, -5.908], [-1.261, 2.176, -5.909], [-6.294, 2.178, -5.915], [-5.039, -0.001, -5.911], [-3.778, 2.182, -5.911], [-7.55, 0.002, -5.909], [0.001, 0.002, -4.369], [-6.297, 2.176, -4.37], [-2.521, -0.003, -4.367], [-5.034, -0.002, -4.368], [-1.258, 2.176, -4.368], [-7.556, 0.001, -4.366], [-3.778, 2.182, -4.368], [-5.039, 2.904, -3.855], [-2.516, 2.904, -3.854], [-3.778, 0.729, -3.854], [-8.815, 0.729, -3.854], [-1.262, 0.723, -3.854], [-6.294, 0.723, -3.856], [-7.552, -1.453, -3.855], [-5.036, 2.907, -2.313], [-2.518, 2.907, -2.313], [-3.777, 0.727, -2.313], [-8.812, 0.727, -2.313], [-1.259, 0.727, -2.313], [-6.294, 0.727, -2.313], [-7.553, -1.454, -2.313], [-3.777, -0.727, -1.799], [-1.259, 3.634, -1.799], [-2.518, 1.454, -1.799], [-7.553, 1.454, -1.799], [0.0, 1.454, -1.799], [-5.036, 1.454, -1.799], [-6.294, -0.727, -1.799], [-3.777, -0.727, -0.257], [-1.259, 3.634, -0.257], [-2.518, 1.454, -0.257], [-7.553, 1.454, -0.257], [0.0, 1.454, -0.257], [-5.036, 1.454, -0.257], [-6.294, -0.727, -0.257], [-2.518, 0.0, 0.257], [0.0, 4.361, 0.257], [-1.259, 2.18, 0.257], [-6.294, 2.18, 0.257], [-7.553, 0.0, 0.257], [-3.777, 2.18, 0.257], [-5.036, 0.0, 0.257], [-2.518, 0.0, 1.799], [0.0, 4.361, 1.799], [-1.259, 2.18, 1.799], [-6.294, 2.18, 1.799], [-7.553, 0.0, 1.799], [-3.777, 2.18, 1.799], [-5.036, 0.0, 1.799], [-1.259, 0.727, 2.313], [-7.553, -1.454, 2.313], [-8.812, 0.727, 2.313], [-5.036, 2.907, 2.313], [-6.294, 0.727, 2.313], [-2.518, 2.907, 2.313], [-3.777, 0.727, 2.313], [-1.261, 0.734, 3.856], [-7.551, -1.451, 3.853], [-8.813, 0.731, 3.853], [-5.033, 2.9, 3.856], [-6.292, 0.725, 3.853], [-2.518, 2.907, 3.858], [-3.776, 0.723, 3.858], [-1.264, 3.639, 4.364], [-5.031, 1.448, 4.373], [-0.0, 1.459, 4.362], [-7.551, 1.455, 4.362], [-6.289, -0.727, 4.364], [-2.522, 1.454, 4.374], [-3.778, -0.731, 4.372], [-7.553, 1.454, 5.901], [-6.297, -0.725, 5.906], [-0.002, 1.451, 5.905], [-1.265, 3.634, 5.911], [-5.033, 1.452, 5.919], [-2.518, 1.454, 5.931], [-3.775, -0.728, 5.928], [-6.289, 2.182, 6.404], [-0.009, 4.358, 6.404], [-7.558, 0.001, 6.408], [-5.037, -0.002, 6.424], [-1.256, 2.183, 6.425], [-3.776, 2.179, 6.44], [-2.52, -0.001, 6.439], [-6.292, 2.186, 7.956], [-8.811, -2.174, 7.956], [-7.554, -0.002, 7.972], [-1.253, 2.184, 7.997], [-5.043, 0.006, 7.996], [-3.777, 2.182, 8.023], [-2.516, 0.003, 8.022], [-7.551, -1.459, 8.395], [-8.783, 0.746, 8.459], [-6.323, 0.745, 8.461], [-1.242, 0.73, 8.494], [-5.05, 2.912, 8.493], [-3.792, 0.719, 8.531], [-2.503, 2.9, 8.532], [-7.558, 1.937, 10.39], [-0.758, 2.074, 10.442], [-5.548, -0.136, 10.444], [-2.352, -0.089, 10.504], [-3.951, 2.076, 10.51], [-7.56, -0.339, 10.893], [-7.56, -0.102, 12.954], [-5.744, 2.069, 12.928], [-0.557, -0.096, 12.92], [-2.299, 2.116, 12.937], [-4.008, -0.073, 12.951], [-2.28, -0.081, 15.32], [-4.031, 2.07, 15.34], [-5.782, -0.11, 15.333], [-7.554, 2.089, 15.278], [-0.524, 2.118, 15.308], [-4.059, -0.132, 17.706], [-5.783, 2.053, 17.706], [-7.508, -0.071, 17.652], [-0.5, -0.036, 17.638], [-2.327, 2.098, 17.662]]}}], "run_times": ["structure search with the learned potential PET-MAD, 4 runs (172 to 228 atoms): 1,181 to 1,748 s each on 16 vCPUs (AMD EPYC).", "r²SCAN relaxation in our DFT code, 3 runs (172 to 219 atoms): 234 to 506 s each on 16 vCPUs (AMD EPYC, Intel Xeon).", "r²SCAN single point in our DFT code (219 atoms): 722 s on 16 vCPUs (Intel Xeon).", "r²SCAN single point in our DFT code, 2 runs (172 to 198 atoms): 112 to 168 s each on 16 vCPUs (AMD EPYC, Intel Xeon)."]}